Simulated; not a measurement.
{"formula": "Li4RuH6", "space_group": "R-3c", "property": "lattice thermal conductivity", "of": {"temperature_K": 300}, "method": {"name": "the phonons' Boltzmann equation with three-phonon, four-phonon and isotope scattering, and wave-like tunnelling between branches, on forces from r²SCAN", "program": "The DFT code, and phono3py 4.13, with our own scripts for the force constants, the four-phonon rates and the isotopes' scattering", "known_error": "In our test of r²SCAN near 300 K on 7 crystals with such strongly damped phonons, it was typically a factor of 1.4 from the measured value, and mostly too low. None of those was a metal or a magnet, or held hydrogen. Our first tests had four-phonon rates from the quartic constants alone. With this record's method, on r²SCAN's or r²SCAN+rVV10's forces from the DFT code, 68 crystals' conductivities near 300 K lay a median of 12% above their measured values, and missed them by a factor of 1.3 on average. Most of those have no molecular ion."}, "notes": ["The crystal is taken as perfectly ordered, and any mixing of its elements on one kind of site, as in a solid solution, would usually lower the conductivity, and greatly if their masses differ widely.", "The conductivity is a mean over directions, for the perfect lattice as it is at 0 K, whether or not that survives to this temperature.", "The force constants were fitted to the forces in 64 randomly displaced supercells, with Born charges found by perturbation theory with r²SCAN.", "The strongest bonds set the cubic forces' share, which says little of a loosely held atom.", "The carriers' medians are weighted by the heat that each mode carries, and that of the free path needn't be the product of the other two. These medians follow whichever modes still carry the heat, so more scattering can raise them.", "Branches are counted from the lowest at each wavevector.", "The phonons' mesh has 375 wavevectors, and a listed mode's share of the heat is that of all its equivalent wavevectors together. The modes nearest Γ also stand for the longer waves that the mesh misses, so their shares, and those of the lowest frequencies, depend on the mesh. The four-phonon rates are sampled at random, so the lifetime and share of a mode that is scattered mostly that way can be far off.", "Tunnelling between branches is in the conductivity, and is left out of the shares of the heat and of the medians.", "Hydrogen's zero-point motion is large, and its effect on the force constants is left out. In our test, r²SCAN gave LiH 1.5 times its measured conductivity, and NaH 3 times a pressed pellet's.", "An element's sites are numbered in the order in which the structure lists them.", "Wavevectors q are in the reciprocal axes of the conventional cell.", "The remaining notes are on the crystal's structure and ground state.", "The gap in r²SCAN is typically 20 to 30% too narrow, by our tests."], "caution": "Some of these results are doubtful; see the notes after them.", "structure": {"cell": {"a": 8.108, "c": 9.894}, "sites": [["Li", "6a", 0, 0, 0.25], ["Li", "18e", 0.3851, 0, 0.25], ["Ru", "6b", 0, 0, 0], ["H", "36f", 0.0414, 0.1886, 0.3999]], "relaxed_in": "r²SCAN", "starting_structure": "a calculated one from the Materials Project"}, "values": {"conductivity_W_per_m_K": 3.5, "conductivity_by_axis_W_per_m_K": {"a": 3.2, "b": 3.2, "c": 4.2}, "isotopically_pure_conductivity_W_per_m_K": 3.6, "conductivity_in_100_nm_grains_W_per_m_K": 3.0, "conductivity_by_axis_within_one_100_nm_grain_W_per_m_K": {"a": 2.7, "b": 2.7, "c": 3.6}, "frequency_below_which_heat_is_carried_in_100_nm_grains_cm-1": {"50%": 85, "90%": 165}, "percent_of_heat_by_the_lowest_three_branches_in_100_nm_grains": 75, "lattice_thermal_diffusivity_mm2_per_s": 1.3, "isochoric_heat_capacity_MJ_per_m3_K": 2.62, "heat_carriers": {"median_free_path_nm": 13, "median_speed_km_per_s": 3.4, "median_lifetime_ps": 3.7, "percent_of_heat_capacity_that_carries_half_the_heat": 1.5}, "frequency_below_which_heat_is_carried_cm-1": {"50%": 76, "90%": 151}, "percent_of_heat_by_frequency_cm-1": {"0 to 50": 21, "50 to 75": 28, "75 to 100": 21, "100 to 125": 13, "125 to 150": 7, "150 to 175": 3, "175 to 200": 1, "200 to 225": 1, "225 to 250": 1, "over 250": 4}, "percent_of_heat_by_branch": {"1": 23, "2": 31, "3": 24, "4": 6, "5": 4, "6": 2, "7 to 66": 9}, "modes_that_carry_the_most_heat": [{"branch": 3, "at": "q = (1/5, 0, 0)", "equivalent_wavevectors": 6, "frequency_cm-1": 53, "speed_km_per_s": 5.3, "lifetime_ps": 7.7, "percent_of_heat": 5.0}, {"branch": 2, "at": "q = (1/5, 0, 0)", "equivalent_wavevectors": 6, "frequency_cm-1": 34, "speed_km_per_s": 3.6, "lifetime_ps": 14, "percent_of_heat": 4.2}, {"branch": 2, "at": "q = (0, 1/5, 1/5)", "equivalent_wavevectors": 6, "frequency_cm-1": 46, "speed_km_per_s": 4.6, "lifetime_ps": 8.9, "percent_of_heat": 3.4}, {"branch": 2, "at": "q = (1/5, 0, 1/5)", "equivalent_wavevectors": 6, "frequency_cm-1": 47, "speed_km_per_s": 4.7, "lifetime_ps": 7.2, "percent_of_heat": 2.9}, {"branch": 1, "at": "q = (1/5, 1/5, 1/5)", "equivalent_wavevectors": 12, "frequency_cm-1": 59, "speed_km_per_s": 4.1, "lifetime_ps": 5.0, "percent_of_heat": 2.4}, {"branch": 3, "at": "q = (1/5, 0, 1/5)", "equivalent_wavevectors": 6, "frequency_cm-1": 56, "speed_km_per_s": 4.8, "lifetime_ps": 5.3, "percent_of_heat": 2.3}, {"branch": 1, "at": "q = (0, 1/5, 1/5)", "equivalent_wavevectors": 6, "frequency_cm-1": 38, "speed_km_per_s": 3.3, "lifetime_ps": 12, "percent_of_heat": 2.2}, {"branch": 3, "at": "q = (0, 1/5, 1/5)", "equivalent_wavevectors": 6, "frequency_cm-1": 58, "speed_km_per_s": 5.1, "lifetime_ps": 4.5, "percent_of_heat": 2.1}], "heat_capacity_weighted_anharmonic_linewidth_percent_of_frequency": 4.4, "cubic_forces_at_classical_thermal_displacements_percent_of_harmonic": 20, "four_phonon_percent_of_heat_carrying_phonons_scattering": 18, "tunnelling_percent_of_conductivity": 12}, "ground_state": {"method": "r²SCAN", "program": "dft", "energy_above_hull_meV_per_atom": 0, "magnetic_order": "none"}, "notes_on_the_results": {"notes": ["The isotopes' scattering is by Tamura's formula, with each atom's density of modes from our own sum over 15,151 wavevectors, in place of phono3py's widths.", "The four-phonon rates are our own sum of the golden rule. Beside the quartic constants, their amplitude has the cubic ones in second order, which cancel much of the quartic term where stiff bonds swing.", "Resonances, which the three-phonon rates already count, are subtracted from the four-phonon ones, and a rate that then falls below zero is set to zero.", "The conductivity would be 21% higher without four-phonon scattering, and unchanged in the relaxation-time approximation.", "Our own correction for the longest sound waves, which phono3py's mesh samples poorly, gives 11% of the conductivity.", "The grains' walls are taken to scatter every phonon. The conductivity in grains includes 0.42 W/(m K) of tunnelling, which was calculated again with the walls' scattering added to the modes' widths. The values by axis within one grain include tunnelling.", "Tunnelling isn't calculated again for the mean values without four-phonon scattering and with one isotope of each element, but is held at 0.42 W/(m K).", "By the fitted force constants, the lowest optical mode at Γ is 149 cm⁻¹, moving the atoms mostly perpendicular to c, with 100% of its kinetic energy on Li (100% on Li2); and the lowest mode of the waves that double the cell, at q = (0, 1/2, 1), is 69 cm⁻¹, with 80% of its kinetic energy on Ru and 16% on Li (12% on Li2). A mode can be low because its atoms are heavy, so these shares needn't show which atom is held most loosely.", "At 300 K its phonons are strongly damped. Heat then also shifts their frequencies, which is left out, and can change the value by a third or more.", "A separate calculation of its harmonic spectrum, by frozen waves, found no imaginary mode at its own wavevectors."]}, "run_times": {"this_property": ["Drawing of randomly displaced supercells: 3 s on 4 vCPUs (AMD EPYC).", "r²SCAN single point, 68 runs: from 4 s (66 atoms, 2×2×2 k-mesh) to 18 s (110 atoms, 16 k-points) on 16 vCPUs (AMD EPYC), summing to 9.2 min.", "r²SCAN DFPT permittivity and Born charges with their ground state (22 atoms, 108 k-points, further k-points of its own for the field's response): 9 s on 16 vCPUs (AMD EPYC).", "phono3py and our own script, phonon Boltzmann transport with three-phonon scattering and randomly sampled four-phonon processes, after a fit of force constants to given forces (22 atoms, 375 three-phonon q-points): 17 min on 16 vCPUs (AMD EPYC).", "Together these used 6.9 vCPU-hours."]}}